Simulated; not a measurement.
{"formula": "Sm", "space_group": "P6_3/mmc", "property": "optical response and colour of a metal", "method": {"name": "r²SCAN", "program": "our DFT code", "known_error": "In our tests on 21 metals, its reflectance near 633 nm missed the measured one by 4 percentage points in the median, but by 19 to 28 in copper, TiN and AuAl₂, and in an earlier test by 38 in VN."}, "notes": ["The spectrum is that of independent particles, without local fields or spin–orbit coupling. The free electrons' damping isn't calculated, but taken as 0.1 eV. The transitions between bands are smeared by 0.1 eV, and their lifetimes, which would smooth peaks and dips, are left out.", "The 4f electrons of Sm are held in the core, so every transition from or to them is missing.", "The remaining notes are on the crystal's structure and ground state.", "Sm is calculated as trivalent, with its 4f electrons held in the core, so their moment and levels are left out. Its PAW file is pslibrary's, regenerated with an added f projector that was set by agreement with VASP."], "caution": "Some of these results are doubtful; see the notes after them.", "structure": {"cell": {"a": 3.703, "c": 5.861}, "sites": [["Sm", "2c", "1/3", "2/3", 0.25]], "relaxed_in": "r²SCAN", "starting_structure": "a calculated one from the Materials Project"}, "values": {"unscreened_plasma_energy_of_free_electrons_eV": null, "reflectance_percent": null, "colour_CIELAB": null}, "ground_state": {"method": "r²SCAN", "program": "our DFT code", "energy_above_hull_meV_per_atom": 0, "magnetic_order_without_4f_moments": "antiferromagnetic"}, "notes_on_the_results": {"notes": ["Our DFT code's run for the spectrum lost most of the crystal's weak moments, so these figures aren't those of its magnetic state. They aren't given as values.", "The free electrons' plasma energy is 4.55 eV (4.0 across c and 5.5 along c). The plasmon is given for light polarised along c, where the crystal conducts best. That polarisation's ε₁ first rises through zero at 1.22 eV, but with an ε₂ of 21 that is too damped to count as a plasmon. The lowest zero that is sharp, or has little loss, is the plasmon at 8.32 eV. By axis, the lowest plasmons are: 6.34 eV (a zero at 0.76 eV is too damped) across c and none under 8 eV (a zero at 1.22 eV is too damped) along c.", "The transitions between bands give a mean ε₂ of 29 at 0.5 eV, 26 at 1 eV, 23 at 2 eV, 10 at 3 eV and 2.8 at 5 eV. Up to 8 eV, it has local peaks of 31 at 1.4 eV and 2.9 at 6.9 eV. For light polarised along c, their ε₂ is already over 1 at 0.3 eV, the lowest energy that is looked at, so no onset is given. A clear window, in which it stays under 1 just above the plasmon, is looked for only where the plasmon lies under 5 eV.", "At 633 nm (1.96 eV) the mean ε is −6.3 + 24i, so that −ε₁/ε₂ is 0.26, and a flat surface reflects 62%, as a mean over polarisations.", "It reflects 63% at 450 nm, 61% at 550 nm and 61% at 650 nm. In daylight that is a lightness L* of 83, with a* = 1 (red is positive and green negative) and b* = 0 (yellow is positive and blue negative), for a chroma of 1.", "An opaque piece absorbs 38% of sunlight (AM1.5G), and a free film 10 nm thick, with its ε averaged over directions, would pass 21% of daylight.", "A sphere of it in water, far smaller than the wavelength, has a cross-section for absorption, in μm² for each μm³, of 17 from 400 to 700 nm and 4.8 from 700 to 1350 nm, as means over photon energy. It has no strong, clear peak between 0.5 and 5 eV, but rises to 184 by 5 eV. The sphere's plasmon needs ε₁ near −3.5 and a small ε₂.", "From 800 to 2500 nm the transitions between bands give a mean ε₂ of 28. Within that range their ε₂ is 29 at 0.5 eV, 27 at 0.75 eV, 26 at 1 eV, 30 at 1.25 eV and 30 at 1.5 eV.", "From 0.76 eV to 1.21 eV, ε₁ is negative for one polarisation and positive for another, and that is the widest of several such stretches. But to count as hyperbolic it has to be larger in size than ε₂ in both, and no such range is 0.05 eV wide. Within that stretch it comes nearest at 1.05 eV, where ε is 8.0 + 32i across c and −12 + 20i along c.", "The remaining notes are on the crystal's structure and ground state.", "DFT often gives a metal weak moments, outside its 4f shells, that the real one lacks, so this one's may not be real. In the real crystal, ordered 4f spins can induce such weak moments, and set their order."]}, "run_times": {"this_property": ["Our DFT code, r²SCAN single point with independent-particle optics (4 atoms, 1,944 k-points, 58 empty bands, k·p interpolation between the k-points, spin-polarised): 8.2 min on 16 vCPUs (Intel Xeon)."]}}